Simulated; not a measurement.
{"formula": "SrFe2F6", "space_group": "C2/m", "property": "a calculation that gave no result", "of": {"calculation": "magnetocrystalline anisotropy", "settings": {"functional": "r2SCAN", "self-consistent": false}}, "method": {"name": "magnetocrystalline anisotropy, for the crystal as relaxed in r²SCAN+U (U = 2.5 eV on Fe)", "program": "dft"}, "notes": ["The remaining notes are on the crystal's structure and ground state.", "In our tests on five chlorides and bromides, the gap in r²SCAN with a U was up to 1.5 eV too narrow. We have tested no fluoride, whose gap may be several eV too narrow.", "r²SCAN+U can choose the wrong magnetic order, or give one to a crystal that really has none."], "structure": {"cell": {"a": 10.502, "b": 4.144, "c": 7.421, "beta": 120.88}, "sites": [["Sr", "2a", 0, 0, 0], ["Fe", "4i", 0.1758, 0, 0.5911], ["F", "4i", 0.0166, 0, 0.6858], ["F", "4i", 0.2759, 0, 0.3984], ["F", "4i", 0.3495, 0, 0.8787]], "relaxed_in": "r²SCAN+U (U = 2.5 eV on Fe)", "starting_structure": "a calculated one from the Alexandria database"}, "ground_state": {"method": "r²SCAN+U", "program": "dft", "energy_above_hull_meV_per_atom": 49, "magnetic_order": "antiferromagnetic"}, "notes_on_the_results": {"notes": ["The anisotropy is not settled, since the spins' response to spin–orbit coupling comes out unstable. An unstable response may be the method's fault, or the calculated collinear order may be no minimum."]}, "run_times": {"this_calculation": ["r²SCAN single point with force-theorem magnetic anisotropy, stopped by an error, 3 runs (18 atoms, 36 k-points, spin-polarised): 40 to 84 s each on 16 vCPUs (AMD EPYC), summing to 2.8 min."]}}